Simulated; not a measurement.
{"series": "Ions by the loss of OH from SiMeₙ(OH), in the gas", "what_changes": "the number of Me ligands, n", "about": "These values are gathered from the members' own records, and the series may have further members that aren't given here. A pair of members is compared in the methods that have both. The methods disagree on it if two put it in opposite orders, each by more than any stated margin, and it's otherwise too close to tell if one is within that margin. Signs are counted likewise. A percentage is null where the mean size is within the margin. Agreement between methods doesn't show that they're right.", "quantities": [{"quantity": "the threshold at 0 K of dissociative attachment, with the electron on what is lost, in eV", "methods_and_checks": ["A threshold is the least energy that an electron has to bring for the parts at rest, with no barrier or resonance calculated, and a negative one means that the step gives out energy. Single points in PySCF, in a triple-zeta basis with diffuse functions (quadruple zeta for CCSD(T)), on ωB97X-D3(BJ) structures, with a shared spin–orbit shift and, unless the value is vertical, zero-point energy. A member may never have been made. Each ion has the lowest form that any start reached. Other isomers weren't searched for, and may lie lower. Thresholds of attachment aren't checked against measurements."], "members": [{"member": "e⁻ + Si(OH) → Si + OH⁻", "ωB97M-V": 3.39, "PBE0-D3(BJ)": 3.37, "r²SCAN-D4": 3.36, "B2GP-PLYP-D3(BJ)": 3.28, "CCSD(T)": 3.24}, {"member": "e⁻ + SiMe(OH) → SiMe + OH⁻", "ωB97M-V": 3.59, "PBE0-D3(BJ)": 3.48, "r²SCAN-D4": 3.47, "B2GP-PLYP-D3(BJ)": 3.46, "CCSD(T)": 3.47}, {"member": "e⁻ + SiMe2(OH) → SiMe2 + OH⁻", "ωB97M-V": 2.47, "PBE0-D3(BJ)": 2.78, "r²SCAN-D4": 2.89, "B2GP-PLYP-D3(BJ)": 2.61, "CCSD(T)": 2.51}, {"member": "e⁻ + SiMe3(OH) → SiMe3 + OH⁻", "ωB97M-V": 3.95, "PBE0-D3(BJ)": 3.77, "r²SCAN-D4": 3.74, "B2GP-PLYP-D3(BJ)": 3.81, "CCSD(T)": 3.84}], "agreement": {"margin": 0.05, "all methods": {"on_each_member's_sign": {"agree": 4, "disagree": 0}, "on_each_pair's_order": {"agree": 6, "disagree": 0}}, "PBE0-D3(BJ) against ωB97M-V": {"on_each_member's_sign": {"agree": 4, "disagree": 0}, "on_each_pair's_order": {"agree": 6, "disagree": 0}, "mean_difference": 0.0, "mean_absolute_difference_as_percent_of_the_mean_size": 4.6, "mean_absolute_difference_in_changes_between_members_as_percent_of_their_mean_size": 33.6}, "r²SCAN-D4 against ωB97M-V": {"on_each_member's_sign": {"agree": 4, "disagree": 0}, "on_each_pair's_order": {"agree": 6, "disagree": 0}, "mean_difference": 0.015, "mean_absolute_difference_as_percent_of_the_mean_size": 5.8, "mean_absolute_difference_in_changes_between_members_as_percent_of_their_mean_size": 42.7}, "B2GP-PLYP-D3(BJ) against ωB97M-V": {"on_each_member's_sign": {"agree": 4, "disagree": 0}, "on_each_pair's_order": {"agree": 6, "disagree": 0}, "mean_difference": -0.06, "mean_absolute_difference_as_percent_of_the_mean_size": 3.9, "mean_absolute_difference_in_changes_between_members_as_percent_of_their_mean_size": 18.5}, "CCSD(T) against ωB97M-V": {"on_each_member's_sign": {"agree": 4, "disagree": 0}, "on_each_pair's_order": {"agree": 6, "disagree": 0}, "mean_difference": -0.085, "mean_absolute_difference_as_percent_of_the_mean_size": 3.1, "mean_absolute_difference_in_changes_between_members_as_percent_of_their_mean_size": 12.5}}}, {"quantity": "the threshold at 0 K of dissociative ionisation, in eV", "methods_and_checks": ["A threshold is the least energy that an electron has to bring for the parts at rest, with no barrier or resonance calculated, and a negative one means that the step gives out energy. Single points in PySCF, in a triple-zeta basis with diffuse functions (quadruple zeta for CCSD(T)), on ωB97X-D3(BJ) structures, with a shared spin–orbit shift and, unless the value is vertical, zero-point energy. A member may never have been made. Each ion has the lowest form that any start reached. Other isomers weren't searched for, and may lie lower. The check that follows covers only the members that are marked as within it. On 16 measured thresholds of dissociative ionisation (of halomethanes, three hydrides and three carbonyls), ωB97M-V is off by a mean of 0.25 eV (2.1%), which passes the limit of 3% that was set beforehand, as do its trends."], "members": [{"member": "e⁻ + Si(OH) → Si⁺ + OH + 2 e⁻", "ωB97M-V": 12.99, "PBE0-D3(BJ)": 13.15, "r²SCAN-D4": 13.27, "B2GP-PLYP-D3(BJ)": 13.02, "CCSD(T)": 13.14}, {"member": "e⁻ + SiMe(OH) → SiMe⁺ + OH + 2 e⁻", "ωB97M-V": 12.08, "PBE0-D3(BJ)": 12.15, "r²SCAN-D4": 12.26, "B2GP-PLYP-D3(BJ)": 12.15, "CCSD(T)": 12.26}, {"member": "e⁻ + SiMe2(OH) → SiMe2⁺ + OH + 2 e⁻", "ωB97M-V": 11.92, "PBE0-D3(BJ)": 11.92, "r²SCAN-D4": 11.99, "B2GP-PLYP-D3(BJ)": 11.99, "CCSD(T)": 12.13}, {"member": "e⁻ + SiMe3(OH) → SiMe3⁺ + OH + 2 e⁻", "ωB97M-V": 11.7, "PBE0-D3(BJ)": 11.58, "r²SCAN-D4": 11.65, "B2GP-PLYP-D3(BJ)": 11.71, "CCSD(T)": 11.88}], "agreement": {"margin": 0.05, "all methods": {"on_each_member's_sign": {"agree": 4, "disagree": 0}, "on_each_pair's_order": {"agree": 6, "disagree": 0}}, "PBE0-D3(BJ) against ωB97M-V": {"on_each_member's_sign": {"agree": 4, "disagree": 0}, "on_each_pair's_order": {"agree": 6, "disagree": 0}, "mean_difference": 0.0275, "mean_absolute_difference_as_percent_of_the_mean_size": 0.7, "mean_absolute_difference_in_changes_between_members_as_percent_of_their_mean_size": 22.6}, "r²SCAN-D4 against ωB97M-V": {"on_each_member's_sign": {"agree": 4, "disagree": 0}, "on_each_pair's_order": {"agree": 6, "disagree": 0}, "mean_difference": 0.12, "mean_absolute_difference_as_percent_of_the_mean_size": 1.2, "mean_absolute_difference_in_changes_between_members_as_percent_of_their_mean_size": 27.3}, "B2GP-PLYP-D3(BJ) against ωB97M-V": {"on_each_member's_sign": {"agree": 4, "disagree": 0}, "on_each_pair's_order": {"agree": 6, "disagree": 0}, "mean_difference": 0.045, "mean_absolute_difference_as_percent_of_the_mean_size": 0.4, "mean_absolute_difference_in_changes_between_members_as_percent_of_their_mean_size": 5.5}, "CCSD(T) against ωB97M-V": {"on_each_member's_sign": {"agree": 4, "disagree": 0}, "on_each_pair's_order": {"agree": 6, "disagree": 0}, "mean_difference": 0.18, "mean_absolute_difference_as_percent_of_the_mean_size": 1.5, "mean_absolute_difference_in_changes_between_members_as_percent_of_their_mean_size": 4.5}}}, {"quantity": "the threshold at 0 K of dissociative attachment, with the electron on what remains, in eV", "methods_and_checks": ["A threshold is the least energy that an electron has to bring for the parts at rest, with no barrier or resonance calculated, and a negative one means that the step gives out energy. Single points in PySCF, in a triple-zeta basis with diffuse functions (quadruple zeta for CCSD(T)), on ωB97X-D3(BJ) structures, with a shared spin–orbit shift and, unless the value is vertical, zero-point energy. A member may never have been made. Each ion has the lowest form that any start reached. Other isomers weren't searched for, and may lie lower. Thresholds of attachment aren't checked against measurements."], "members": [{"member": "e⁻ + Si(OH) → Si⁻ + OH", "ωB97M-V": 3.82, "PBE0-D3(BJ)": 3.51, "r²SCAN-D4": 3.45, "B2GP-PLYP-D3(BJ)": 3.77, "CCSD(T)": 3.62}, {"member": "e⁻ + SiMe(OH) → SiMe⁻ + OH", "ωB97M-V": 4.6, "PBE0-D3(BJ)": 4.15, "r²SCAN-D4": 4.08, "B2GP-PLYP-D3(BJ)": 4.45, "CCSD(T)": 4.41}, {"member": "e⁻ + SiMe2(OH) → SiMe2⁻ + OH", "ωB97M-V": 3.85, "PBE0-D3(BJ)": 3.81, "r²SCAN-D4": 3.85, "B2GP-PLYP-D3(BJ)": 3.94, "CCSD(T)": 3.84}, {"member": "e⁻ + SiMe3(OH) → SiMe3⁻ + OH", "ωB97M-V": 4.73, "PBE0-D3(BJ)": 4.63, "r²SCAN-D4": 4.67, "B2GP-PLYP-D3(BJ)": 4.77, "CCSD(T)": 4.71}], "agreement": {"margin": 0.05, "all methods": {"on_each_member's_sign": {"agree": 4, "disagree": 0}, "on_each_pair's_order": {"agree": 5, "disagree": 0, "too_close_to_tell": 1}}, "PBE0-D3(BJ) against ωB97M-V": {"on_each_member's_sign": {"agree": 4, "disagree": 0}, "on_each_pair's_order": {"agree": 5, "disagree": 0, "too_close_to_tell": 1}, "mean_difference": -0.225, "mean_absolute_difference_as_percent_of_the_mean_size": 5.3, "mean_absolute_difference_in_changes_between_members_as_percent_of_their_mean_size": 41.4}, "r²SCAN-D4 against ωB97M-V": {"on_each_member's_sign": {"agree": 4, "disagree": 0}, "on_each_pair's_order": {"agree": 5, "disagree": 0, "too_close_to_tell": 1}, "mean_difference": -0.237, "mean_absolute_difference_as_percent_of_the_mean_size": 5.6, "mean_absolute_difference_in_changes_between_members_as_percent_of_their_mean_size": 53.7}, "B2GP-PLYP-D3(BJ) against ωB97M-V": {"on_each_member's_sign": {"agree": 4, "disagree": 0}, "on_each_pair's_order": {"agree": 5, "disagree": 0, "too_close_to_tell": 1}, "mean_difference": -0.0175, "mean_absolute_difference_as_percent_of_the_mean_size": 1.9, "mean_absolute_difference_in_changes_between_members_as_percent_of_their_mean_size": 23.3}, "CCSD(T) against ωB97M-V": {"on_each_member's_sign": {"agree": 4, "disagree": 0}, "on_each_pair's_order": {"agree": 5, "disagree": 0, "too_close_to_tell": 1}, "mean_difference": -0.105, "mean_absolute_difference_as_percent_of_the_mean_size": 2.5, "mean_absolute_difference_in_changes_between_members_as_percent_of_their_mean_size": 21.3}}}]}